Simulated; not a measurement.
{"formula": "RbBa2Cl5", "space_group": "Immm", "property": "band gap", "method": {"name": "HSE06, without phonons or spin–orbit coupling, but for the values that name the coupling", "program": "dft"}, "values": {"band_gap_eV": 5.77, "gap_type": "direct", "valence_top_at": "Γ", "conduction_bottom_at": "Γ", "least_direct_gap_eV": 5.77, "band_gap_with_spin_orbit_eV": 5.77}, "structure": {"cell": {"a": 4.544, "b": 7.583, "c": 15.747}, "sites": [["Rb", "2a", 0, 0, 0], ["Ba", "4j", 0.5, 0, 0.3143], ["Cl", "2d", 0.5, 0, 0.5], ["Cl", "8l", 0, 0.2691, 0.3497]], "relaxed_in": "r²SCAN+rVV10", "starting_structure": "a guess, made by putting other elements into a known structure and scaling its cell"}, "ground_state": {"method": "r²SCAN+rVV10", "program": "dft", "energy_above_hull_meV_per_atom": 93, "band_gap_eV": 4.97, "magnetic_order": "none"}, "notes_on_the_results": {"notes": ["Spin–orbit coupling doesn't change the gap in r²SCAN on this structure, and so is taken not to change HSE06's."], "on_the_method": {"known_error": "In our tests on ten ionic halides to which it gave 4 to 6 eV, HSE06 was 1.1 to 2.6 eV narrower than the measured band gap."}}, "run_times": {"this_property": ["HSE06 single point with band energies (8 atoms, 32 k-points, bands at 3 k-points): 15 s on 16 vCPUs (Intel Xeon).", "r²SCAN single point, 2 runs (8 atoms): 7 s (45 k-points) and 11 s (135 k-points) on 4 vCPUs (Intel Xeon).", "r²SCAN single point with band energies, 2 runs (8 atoms, 45 k-points): 7 s (bands at 9 k-points) and 13 s (bands at 42 k-points) on 4 vCPUs (Intel Xeon).", "r²SCAN+SOC single point with band energies (8 atoms, 45 k-points, with a search for the band edges over many further k-points): 7 s on 16 vCPUs (Intel Xeon).", "Together these used 8.4 vCPU-minutes.", "Of these, the runs added for a study of the band edges with spin–orbit coupling (methods run: r²SCAN, r²SCAN+SOC) used 4.4 vCPU-minutes.", "A calculation may also rest on runs that weren't added for it."]}}